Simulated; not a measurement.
{"formula": "Ca2Cu2US5", "space_group": "C2/m", "property": "relaxed structure and formation energy", "method": {"name": "r²SCAN", "program": "dft", "known_error": "On compounds of Pa to Cm in our tests, with or without rVV10, it missed over 50 measured formation enthalpies by 0.07 to 0.08 eV per atom and 147 volumes by 2.2% on average. Its competing phases and elements may have used any of our builds. Put on one zero, their energies agreed within 0.13 meV per atom in nine of ten, but about one magnetic run in fifty ended in another state."}, "notes": ["A learned potential took the relaxation's first steps, and DFT finished it. No distortion of lower symmetry was looked for, except any that an order of spins or orbitals brings, so the crystal may be unstable against one.", "The values with spin–orbit coupling rest on a further run, with no atom moved and the spins started along c. All the others leave it out. With Pa to Cm we haven't tested the coupling's effect on the formation energy against measurement, and it can differ much between functionals and between programs.", "The hull is built from a list of measured and predicted phases of these elements, in the same method. Most of those were relaxed by a learned potential and then loosely by DFT, which in a few left the potential's cell as it was.", "In our tests the cohesive energies of 22 transition metals missed by 0.4 eV per atom on average, and a compound carries its elements' errors in proportion.", "In our tests the cohesive energies of Th to Cm missed by up to 1 eV per atom.", "A label such as S1 counts that element's sites, in the structure's order.", "The formation energy is relative to fcc Ca, fcc Cu, α-U and orthorhombic S₈.", "Our list of phases has no other structure of this formula, so none was compared.", "A partly filled 5f shell has several states in r²SCAN, and a calculation can end in one that is up to 0.1 eV per atom above the lowest, with another gap and another ranking of the magnetic orders.", "The moments on uranium are the spins alone, without the orbital moment, which opposes the spin and is usually as large or larger. The real moments on uranium, and their order, may be quite different, or they may vanish.", "Uranium has no stable isotope, so this crystal is radioactive.", "Its two gaps alone don't show whether spin–orbit coupling has inverted the bands.", "With spin–orbit coupling a gap in r²SCAN is usually too narrow, unless the bands are inverted, so it needn't be nearer the real one than the gap without.", "r²SCAN can choose the wrong magnetic order, or give one to a crystal that really has none."], "caution": "Some of these results are doubtful; see the notes after them.", "structure": {"cell": {"a": 12.501, "b": 3.86, "c": 9.376, "beta": 114.19}, "sites": [["Ca", "4i", 0.16, 0, 0.6933], ["Cu", "4i", 0.4333, 0, 0.6972], ["U", "2a", 0, 0, 0], ["S", "2d", 0, 0.5, 0.5], ["S", "4i", 0.1668, 0, 0.2956], ["S", "4i", 0.3857, 0, 0.0898]], "relaxed_in": "r²SCAN", "before_relaxation": {"source": "a calculated one, made by putting other elements into a structure from the Materials Project or the Crystallography Open Database and relaxing it with the learned potential PET-OMat", "space_group": "C2/m", "cell": {"a": 12.63, "b": 3.831, "c": 9.399, "beta": 115.49}, "sites": [["Ca", "4i", 0.1618, 0, 0.7005], ["Cu", "4i", 0.4338, 0, 0.697], ["U", "2a", 0, 0, 0], ["S", "2d", 0, 0.5, 0.5], ["S", "4i", 0.1678, 0, 0.2967], ["S", "4i", 0.3846, 0, 0.0831]]}}, "values": {"formation_energy_eV_per_atom": -1.6, "energy_above_hull_meV_per_atom": 26, "cohesive_energy_eV_per_atom": 4.82, "band_gap_eV": 0.68, "gap_is_direct": true, "least_direct_gap_eV": 0.68, "density_g_per_cm3": 4.87, "volume_Å3_per_atom": 20.64, "magnetic_order": "ferromagnetic", "kind_of_order_is_decided_in_this_method": false, "net_moment_μB_per_formula_unit": 2.0, "formation_energy_with_spin_orbit_eV_per_atom": -1.599, "band_gap_with_spin_orbit_eV": 0.24, "dimensions_of_bonding": 3, "is_polar": false, "nearest_neighbours_Å": {"Cu–S": 2.32, "U–S": 2.7, "Ca–S": 2.84}, "neighbours": {"Ca": "7 S (6 at 2.84 to 3.02 and 1 at 3.63 Å) and 3 Cu (1 at 3.40 and 2 at 3.44 Å) [1 more S at 3.76 Å]", "Cu": "4 S at 2.32 Å and 2 U at 3.25 Å [CuS₄ tetrahedron, angles 98 to 113°]", "U": "6 S (2 at 2.70 and 4 at 2.73 Å) and 4 Cu at 3.25 Å [US₆ octahedron]", "S1": "2 Cu at 2.32 Å (180° apart) and 4 Ca at 2.84 Å", "S2": "2 Cu at 2.32 Å (113° apart), 1 U at 2.70 Å and 2 Ca at 2.87 Å", "S3": "1 Cu at 2.32 Å, 2 U at 2.73 Å and 3 Ca (2 at 3.02 and 1 at 3.63 Å)"}, "shortest_distances_of_other_pairs_Å": {"Ca–Ca": 3.86, "Cu–Cu": 3.86, "U–U": 3.86}, "lowest_mixture_of_other_formulas": [{"formula": "CaS", "space_group": "Fm-3m", "share_of_atoms": 0.4, "formation_energy_eV_per_atom": -2.461, "structure_is_from": "the Materials Project"}, {"formula": "Cu2U3S7", "space_group": "P6_3", "share_of_atoms": 0.327, "formation_energy_eV_per_atom": -1.486, "structure_is_from": "the Materials Project"}, {"formula": "Cu7US6", "space_group": "R3", "share_of_atoms": 0.255, "formation_energy_eV_per_atom": -0.61, "structure_is_by_analogy": true}, {"formula": "Cu", "share_of_atoms": 0.018}], "energy_above_that_mixture_meV_per_atom": 26}, "notes_on_the_results": {"notes": ["Through its 7 S, Ca shares faces with 2 Ca, edges with 3 Ca, 3 Cu and 3 U, and corners with 2 Ca, 5 Cu and 2 U. Through its 4 S, Cu shares edges with 3 Ca and 2 U, and corners with 5 Ca and 3 Cu (Cu–S–Cu 113 to 180°). Through its 6 S, U shares edges with 6 Ca, 4 Cu and 2 U, and corners with 4 Ca.", "The magnetic order is undecided, since the lowest states are too close to rank with confidence.", "The gap depends on the order: in r²SCAN and on the same k-points, another state, with opposed spins and no net moment, has a gap that is 0.09 eV wider.", "The band gap is direct, at the zone-boundary point k = (1, 0, 0). Both edges of the gap belong to the majority spin. r²SCAN puts the filled 5f levels of uranium too high and the empty ones too low, so the real gap may be much wider than r²SCAN's. Here k is in the reciprocal axes of the conventional cell."]}, "run_times": {"relaxation_and_ground_state": ["The learned potential PET-OMat, first guess at the structure, which DFT may not use (10 atoms): 9 s on 4 vCPUs (AMD EPYC).", "r²SCAN single point, 2 runs (10 atoms): 30 s (108 k-points, light settings) and 40 s (54 k-points, spin-polarised) on 4 vCPUs (Intel Xeon).", "r²SCAN single point, 2 runs (40 atoms, 60 k-points, spin-polarised): 22 min each on 32 vCPUs (Intel Xeon).", "r²SCAN relaxation, 2 runs (spin-polarised): 3.9 min (10 atoms, 225 k-points, 6 steps) and 9.4 min (40 atoms, 24 k-points, 4 steps) on 16 vCPUs (Intel Xeon).", "r²SCAN relaxation (40 atoms, 24 k-points, spin-polarised, 4 steps): 25 min on 32 vCPUs (Intel Xeon).", "r²SCAN single point, 10 runs (spin-polarised): from 15 s (10 atoms, 225 k-points) to 3.0 min (40 atoms, 72 k-points) on 16 vCPUs (Intel Xeon), summing to 8.8 min.", "r²SCAN single point, 5 runs (10 atoms, spin-polarised, light settings): from 33 s (108 k-points) to 64 s (128 k-points) on 4 vCPUs (Intel Xeon), summing to 3.4 min.", "r²SCAN single point with band energies, 3 runs (10 atoms, 288 k-points, spin-polarised): from 25 s (bands at 22 k-points) to 52 s (bands at 196 k-points) on 16 vCPUs (Intel Xeon), summing to 1.8 min.", "r²SCAN single point with band energies (10 atoms, 54 k-points, bands at 17 k-points, spin-polarised): 53 s on 4 vCPUs (Intel Xeon).", "r²SCAN+SOC single point with band energies, 2 runs (10 atoms, 54 k-points): 26 s (with a search for the band edges over many further k-points) and 45 s (bands at 17 k-points) on 16 vCPUs (Intel Xeon).", "Together these used 44 vCPU-hours."]}}